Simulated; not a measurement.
{"reaction": "SiH2Br2 + HF → SiH2FBr + HBr", "what": "Exchange of Br in dibromosilane with HF, in the gas", "about": "Each species is calculated as one uncharged molecule in vacuum, in its lowest form found, whatever its form in a real solid, liquid or vapour. Molecules are chosen to fill series, and some have never been made.", "series": ["Exchange of X in SiH2X2 with HF, in the gas", "Exchange of Br in SiH2Br2 with a co-reactant, in the gas"], "method": {"program": "The DFT code, in Gaussian basis sets, with all electrons and scalar relativity (X2C).", "structures": "Shapes, conformers and spins were searched with the learned potential OrbMol-v2. The lowest few of each spin were then relaxed in PBE0-D3(BJ), which also gave the harmonic vibrations. That used x2c-TZVPPall on C and H, and the energies' basis on other atoms.", "energies": "Single points on those structures, each with a search for lower electronic states, in x2c-TZVPPall (quadruple zeta from K on) with added diffuse functions, and with no counterpoise correction. Open shells are unrestricted, and so is a singlet where that lowers it. Each species has the spin that is lowest in ωB97M-V, which is the main method. ωB97M(2) is a double hybrid.", "CCSD(T)": "On restricted Hartree–Fock orbitals, in x2c-TZVPPall, plus MP2's change on going to x2c-QZVPPall with added diffuse functions. Hf to Hg instead have cc-pwCVTZ-PP and cc-pwCVQZ-PP, with core potentials. The valence is correlated, with any shells just under it, and the rest is frozen. It isn't extrapolated to a complete basis.", "thermal_terms": "An ideal gas at 1 bar, of rigid rotors with PBE0-D3(BJ)'s unscaled harmonic vibrations. The entropy of modes under about 100 cm⁻¹ is damped by Grimme's formula. Only one conformer counts, so entropies and free energies of floppy molecules are rough. All the methods share these terms, and the spin–orbit shift.", "charges_and_bond_orders": "Intrinsic charges and spin populations come from the DFT code's own form of intrinsic atomic orbitals, and bond orders are Wiberg–Mayer indices in similar orbitals.", "spin_orbit_coupling": "Only degenerate radicals' first-order lowering is counted, from their PBE0 orbitals, or for a free atom from the DFT code's built-in PBE atom."}, "check_against_measurements": "On 30 measured exchange enthalpies (nearly all the mean, per ligand, of replacing all of a centre's halides, methyls or hydrides with HF or water), ωB97M-V is off by a mean of 5 kJ/mol (11%), and passes the marks that were set beforehand. Its changes between like molecules are 19% off, and 58 of the 58 clear ones have the right sign. The other methods' mean errors are PBE0-D3(BJ) 15% on 32, r²SCAN-D4 10% on 32, ωB97M(2) 9.7%, CCSD(T) 7.6%. Cases that the two ωB97M functionals were probably fitted to don't count for those.", "check_of_the_search": "Of 139 random reactions that were searched again, with 2.5 times the effort and other random starts, 0 of 263 species and 2 of 32 saddles came out over 4 kJ/mol lower. The largest fall in a barrier was 41 kJ/mol (13%). The reaction enthalpies moved by a mean of 0.1 kJ/mol (0.04%). That leaves out 1 whose repeat hadn't ended.", "products_less_reactants": {"enthalpy_at_298_K_kJ_per_mol": {"ωB97M-V": -47.2, "PBE0-D3(BJ)": -36.0, "r²SCAN-D4": -47.7, "ωB97M(2)": -45.3, "CCSD(T)": -47.7}, "agreement": "The 5 values agree on its sign. They span 12 kJ/mol, or 25% of ωB97M-V's.", "its_parts_kJ_per_mol": {"ωB97M-V electronic energy": -41.5, "spin–orbit shift": 0.0, "PBE0-D3(BJ) zero-point energy": -4.5, "heating to 298 K": -1.2}, "PBE0-D3(BJ)_entropy_at_298_K_J_per_mol_K": 7, "ωB97M-V_Gibbs_energy_at_1_bar_kJ_per_mol": {"298 K": -49, "500 K": -51, "700 K": -52}, "D3(BJ)_dispersion's_part_of_PBE0's_value_kJ_per_mol": 4.0}, "barrier": {"path": "One step, in the reactant's spin, in which one molecule of the co-reactant binds to the centre, and passes a hydrogen to the leaving ligand's donor atom. No other mechanism was searched, and one may be faster. Any complex of the two reactants isn't calculated here. Where a Lewis acid meets a base such as NH3 or H2O, the barrier from their complex can be higher by 100 kJ/mol or more.", "search": "It's the lowest found in 16 tries with the learned potential OrbMol-v2, refined in PBE0-D3(BJ). It was followed downhill to both sides in PBE0-D3(BJ) too.", "check_against_measurements": "This kind of step is unchecked, as the check had no such case. A check on 9 measured activation energies (of β-hydride elimination from alkyls of B, Al and Ga, and of the decay of SiH4, Si2H6 and GeH4) missed its marks, as only 5 gave a saddle in PBE0. With ωB97M-V added for such saddles, 9 of the same cases give one, and ωB97M-V is off by a mean of 10 kJ/mol (6.3%), and most on Si2H6, whose saddle lies under its products. Its changes between like molecules are 83% off, and too few are clear for a verdict.", "from_the_separate_reactants_to_the_saddle_without_tunnelling": {"enthalpy_at_298_K_kJ_per_mol": {"ωB97M-V": 94.7, "PBE0-D3(BJ)": 92.9, "r²SCAN-D4": 84.6, "ωB97M(2)": 102.9, "CCSD(T)": 107.0}, "agreement": "The 5 values agree on its sign. They span 22 kJ/mol, or 24% of ωB97M-V's.", "its_parts_kJ_per_mol": {"ωB97M-V electronic energy": 97.5, "spin–orbit shift": 0.0, "PBE0-D3(BJ) zero-point energy": 2.3, "heating to 298 K": -5.0}, "PBE0-D3(BJ)_entropy_at_298_K_J_per_mol_K": -135, "ωB97M-V_Gibbs_energy_at_1_bar_kJ_per_mol": {"298 K": 135, "500 K": 163, "700 K": 191}, "D3(BJ)_dispersion's_part_of_PBE0's_value_kJ_per_mol": -3.9}, "saddle_in_PBE0-D3(BJ)": {"imaginary_wavenumber_cm⁻¹": 215, "breaking": [{"bond": "F–H", "length_Å": 1.015, "order": 0.5}, {"bond": "Si–Br", "length_Å": 2.523, "order": 0.53}], "forming": [{"bond": "Br–H", "length_Å": 1.883, "order": 0.31}, {"bond": "Si–F", "length_Å": 1.944, "order": 0.31}], "moving_hydrogen's_intrinsic_charge_e": 0.41, "centre's_intrinsic_charge_e": 0.87, "atoms_Å": "Si 0.000 0.000 0.000; H 0.326 0.255 -1.406; H -1.025 0.798 0.690; Br 1.785 0.693 1.169; Br -1.854 -1.618 -0.559; F 0.719 -1.792 0.227; H -0.143 -2.236 -0.071"}}, "rates": {"method": "Transition-state theory for this one path, with no tunnelling or recrossing, for a free precursor molecule in 100 Pa of the co-reactant. It's capped where the step or its reverse would outrun the collisions of hard spheres 5 Å across. Where the two bind by over about 90 kJ/mol, most of the precursor can be held as their complex, and reacts more slowly than this. It's the forward rate alone, in the high-pressure limit, so a small molecule at a reactor's pressure can be far slower, and a surface far faster. The rates aren't checked against measurements, and an error of 10 kJ/mol changes one 8-fold at 300 °C. The methods share their entropies, whose error can be tenfold too, and isn't in the spread.", "200 °C": {"log10_of_the_rate_per_s": {"ωB97M-V": -7.6, "PBE0-D3(BJ)": -7.4, "r²SCAN-D4": -6.5, "ωB97M(2)": -8.5, "CCSD(T)": -8.9}, "spread_across_methods_in_powers_of_ten": 2.5, "in_ωB97M-V": {"set_by": "the saddle", "ΔH_kJ_per_mol": 94, "log10_of_the_prefactor_of_exp(−ΔH/RT)_per_s": 2.8}}, "300 °C": {"log10_of_the_rate_per_s": {"ωB97M-V": -5.7, "PBE0-D3(BJ)": -5.5, "r²SCAN-D4": -4.8, "ωB97M(2)": -6.5, "CCSD(T)": -6.8}, "spread_across_methods_in_powers_of_ten": 2.0, "in_ωB97M-V": {"set_by": "the saddle", "ΔH_kJ_per_mol": 94, "log10_of_the_prefactor_of_exp(−ΔH/RT)_per_s": 2.8}}, "400 °C": {"log10_of_the_rate_per_s": {"ωB97M-V": -4.4, "PBE0-D3(BJ)": -4.2, "r²SCAN-D4": -3.6, "ωB97M(2)": -5.0, "CCSD(T)": -5.3}, "spread_across_methods_in_powers_of_ten": 1.7, "in_ωB97M-V": {"set_by": "the saddle", "ΔH_kJ_per_mol": 94, "log10_of_the_prefactor_of_exp(−ΔH/RT)_per_s": 2.9}}}, "species": [{"species": "SiH2Br2", "name": "dibromosilane", "formula": "H2Br2Si", "spin": "singlet", "starts_relaxed": {"by the learned potential": 16, "by DFT, until clearly higher": 3}, "in_PBE0-D3(BJ)": {"bonds_to_the_centre": [{"ligand": "H", "count": 2, "distances_Å": {"Si–H": 1.475}, "bond_order": 0.91, "relaxed_force_constant_N_per_m": 294, "ligand's_intrinsic_charge_e": -0.11}, {"ligand": "Br", "count": 2, "distances_Å": {"Si–Br": 2.205}, "bond_order": 0.95, "relaxed_force_constant_N_per_m": 237, "ligand's_intrinsic_charge_e": -0.25}], "angles_degrees": {"Br–Si–Br": [111], "Br–Si–H": [108], "H–Si–H": [113]}, "centre's_charge_e": {"intrinsic": 0.72, "Bader": 2.69}, "dipole_moment_D": 1.04, "highest_filled_level_eV": -8.6, "orbital_gap_eV": 7.78, "zero_point_energy_kJ_per_mol": 50.9, "entropy_at_298_K_J_per_mol_K": 310, "strongest_harmonic_infrared_bands_[cm⁻¹,km/mol]": [[469, 100], [832, 256], [935, 101], [2258, 57], [2276, 58]], "atoms_Å": "Si 0.000 0.000 0.000; H -0.042 1.092 -0.991; H -0.880 0.251 1.157; Br 2.071 -0.198 0.731; Br -0.661 -1.856 -0.988"}}, {"species": "HF", "name": "hydrogen fluoride", "formula": "HF", "smiles": "F", "spin": "singlet"}, {"species": "SiH2FBr", "name": "bromofluorosilane", "formula": "H2BrFSi", "spin": "singlet", "starts_relaxed": {"by the learned potential": 16, "by DFT, until clearly higher": 3}, "in_PBE0-D3(BJ)": {"bonds_to_the_centre": [{"ligand": "H", "count": 2, "distances_Å": {"Si–H": 1.474}, "bond_order": 0.9, "relaxed_force_constant_N_per_m": 296, "ligand's_intrinsic_charge_e": -0.14}, {"ligand": "F", "count": 1, "distances_Å": {"Si–F": 1.591}, "bond_order": 0.66, "relaxed_force_constant_N_per_m": 536, "ligand's_intrinsic_charge_e": -0.56}, {"ligand": "Br", "count": 1, "distances_Å": {"Si–Br": 2.198}, "bond_order": 0.98, "relaxed_force_constant_N_per_m": 245, "ligand's_intrinsic_charge_e": -0.26}], "angles_degrees": {"Br–Si–F": [109], "Br–Si–H": [109], "F–Si–H": [108], "H–Si–H": [114]}, "centre's_charge_e": {"intrinsic": 1.1, "Bader": 2.89}, "dipole_moment_D": 1.3, "highest_filled_level_eV": -8.72, "orbital_gap_eV": 8.31, "zero_point_energy_kJ_per_mol": 55.4, "entropy_at_298_K_J_per_mol_K": 293, "strongest_harmonic_infrared_bands_[cm⁻¹,km/mol]": [[444, 61], [903, 296], [956, 104], [2267, 62], [2282, 90]], "atoms_Å": "Si 0.000 0.000 0.000; H 0.378 -1.423 0.084; H 0.042 0.542 -1.371; F 1.011 0.837 0.898; Br -2.035 0.241 0.795"}}, {"species": "HBr", "name": "hydrogen bromide", "formula": "HBr", "smiles": "Br", "spin": "singlet"}], "run_times": ["search over shapes, conformers and spins, with the learned potential OrbMol-v2, 4 runs (2 to 5 atoms): 10 to 26 s each on 4 vCPUs (AMD EPYC).", "PBE0-D3(BJ) relaxations and vibrations, in the DFT code, 4 runs (2 to 5 atoms): 4 to 143 s each on 4 vCPUs (AMD EPYC).", "single points in four functionals, with PBE0's charges and bond orders, in the DFT code, 5 runs (2 to 7 atoms): 9 to 80 s each on 4 vCPUs (AMD EPYC).", "CCSD(T) in a triple-zeta basis, and MP2 in a quadruple-zeta one, in the DFT code, 3 runs (5 to 7 atoms): 14 to 55 s each on 8 vCPUs (AMD EPYC).", "CCSD(T) in a triple-zeta basis, and MP2 in a quadruple-zeta one, in the DFT code, 2 runs (2 atoms): 3 s each on 4 vCPUs (AMD EPYC).", "search for the saddle point, with the learned potential OrbMol-v2 (7 atoms): 72 s on 4 vCPUs (AMD EPYC).", "PBE0-D3(BJ) saddle search and vibrations, in the DFT code (7 atoms): 389 s on 4 vCPUs (AMD EPYC)."]}